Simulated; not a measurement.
{"what": "the Ga 2p and O 1s XPS lines at a defect", "defect": "a dangling bond on Ga, backed by two As and one O", "place": "0.7 Å into the GaAs from interface 1, the upper cation-terminated (001) face of GaAs under Al₂O₃", "stack": "Al₂O₃ on Ga-terminated GaAs(001)", "series": ["XPS lines: the dangling bonds of one stack, in a stack of Al₂O₃ on Ga-terminated GaAs(001)"], "model": "The clean cell has 257 atoms and is 11.3 × 11.3 Å in the plane. It repeats 18 Å of GaAs and 13 Å of amorphous Al₂O₃, with no vacuum. The cell is a periodic stack of 18 Å of GaAs(001), at its own r²SCAN lattice in the plane, and 13 Å of amorphous Al₂O₃, of about 3.2 g/cm³. The channel's two faces have 31 Ga–O and 2 Ga–H bonds. The film has just enough oxygen to close every shell. The learned potentials NEP89 and PET-MAD melted the film and cooled it over about 140 ps, with restraints that kept the faces' chosen bonds, the layers and a small dipole, and kept it from crystallising. It was chosen from several such quenches for a clean gap and a weak field in the channel, in r²SCAN. r²SCAN made and undid 24 defects in it, to let it settle, and relaxed its atoms and its period. A real interface has many local structures, and this is only one model.", "method": "XPS binding energies by ΔSCF in VASP 6.6.1, with plane waves to 420 eV and PAW potentials, in the screened hybrid HSE06, the meta-GGA r²SCAN and the GGA PBEsol, each self-consistent. A binding energy is the total energy with one core electron taken from one atom, less the ground state's, with the atoms held. The valence electrons relax about the hole. The hole is spherical and has no spin, and the other core electrons are frozen, so there are no multiplets, spin–orbit splittings, satellites or widths. The structures were relaxed beforehand in our DFT code's HSE06. The runs have the one k-point (¼, ¼, ¼). The electron leaves the cell, and the hole's periodic images are removed by this study's own solution of Komsa and Pasquarello's model, with the layers' calculated optical permittivities. That leaves a lone hole at its nearest interface, with the thick layer on each side going on for ever, and with any layer of under 8.5 Å between them as it is. No layer has free carriers. The defect has the lowest form that a search found near its site, from starts that were built by rule or proposed by learned potentials. It's named as it was built, and its bonds show what it became. Only a few of the added and near atoms have a hole. Most near ones were picked for a bond to an added atom or for the largest change of their potential in our DFT code, so they aren't typical. Each charge has the spin that a search for lower electronic states found in our DFT code, and keeps it with the hole. Of the charges that stayed at the defect, those given are up to three that HSE06 has lowest as the Fermi level crosses the gap of GaAs, with the one at its top, and the neutral one of a bare O vacancy. None under −4 was tried, and those over +4 only for some impurities and added protons. The defect's own images are removed by that model too, with static permittivities, and its cell is lined up with the clean stack at the far atoms. The PAW files are Al_GW, As_GW, Ga_d, H and O. VASP's warning from BRMIX comes once, as a charged cell's run starts from neutral atoms' densities, and is harmless there. Where mixing didn't settle, a run went on by direct minimisation, and any error from FEXCP is that first try's.", "known_errors": "Against measurements, this study's HSE06 values (r²SCAN's at metals) were off on average by 0.32 eV (28.4%) in 55 shifts of atoms at interfaces or defects (with the right sign in 50 of the 51 of 0.3 eV or more), 0.33 eV (12.1%) in 16 shifts between layers (with the right sign in 16 of the 16 of 0.3 eV or more) and 0.42 eV (42% of a typical shift of 1 eV) in 38 lines counted from another element's or from a metal's Fermi level. Our marks are 25% with nine right signs in ten for each of the first two groups, and 0.5 eV for the third. By those, the first misses. Without GeO₂'s values, whose miss led us to change Ge's PAW file, the first group was 0.29 eV (26.6%) off, and the first misses. 49 more measured values have no calculated one. A measured peak's assignment to a bonding is itself often inferred, and some were measured on another shell, as Ga's and Ge's 3d. Of the shifts in the first two groups, Ga's 6 were 0.39 eV (55%) off, too small; O's 12 were 0.50 eV (32.1%) off. As a test of the frozen core, HSE06's shifts between gas molecules were set against all-electron ΔSCF in PySCF: Ga 2p was, on average over 2 shifts, 0.08 eV (5%) too large; O 1s was, on average over 15 shifts, 0.02 eV (1%) off. In r²SCAN, a cell of twice the area moved six shifts in three clean stacks by up to 0.04 eV (4% of a shift of 1 eV), and a 4 × 4 mesh of k-points by up to 0.01. A shift between two layers includes this model's interface dipole. Its error can only be judged from the band offsets, which have the functional's own error too. In our DFT code's HSE06 its barrier for holes from GaAs into amorphous Al₂O₃, as a mean over its interfaces, is 0.04 eV (1%) under the median of 3 laboratories' measurements, which span 0.7 eV. Over this study's defects the size checks average 0.02, 0.03 and 0.07 eV at charges 0, ±1 and ±2 (about 9, 3 and 6% of the initial-state changes), though far-reaching forms have none. At ±3 and ±4, where few have one, the correction for the defect's images averages 0.4 eV (25%). No higher charge has one, so those are the least sure. ", "notes": ["With the defect in charge −1, 9 bonds beyond the defect's own atoms have formed or broken, so the changes include a rearrangement of the stack."], "conventions": "A shift is positive where the binding energy is higher, and counts from a layer's mean line in the clean stack: Ga 2p from that of the GaAs and O 1s from that of the amorphous Al₂O₃. A mean line is that of the layer's regular inner atoms, with their mean initial state and the mean screening of up to three of them. A shift's initial-state part is that of the core's Kohn–Sham level in the ground state, and its final-state part is the rest, which comes from how the hole is screened. Each binding energy is calculated as a difference from the same line in a gas, and put on an absolute scale by the measured O 1s at 539.9 eV in H₂O (as given in Huang, J. Chem. Theory Comput., 20, 7990, 2024). A shift uses no measured value. The valence edge of GaAs is its bulk's, at the layer's middle in the clean stack, in each functional's own bands, and a crystal's includes spin–orbit coupling. Its distance from this cell's last filled level is our DFT code's, with r²SCAN's for PBEsol. A measurement from the Fermi level is higher by that level's height over the edge. An IAO charge is an atom's charge in our DFT code's intrinsic atomic orbitals, in HSE06, without the hole. Atoms keep their numbers in the clean stack. A depth counts from the plane that divides two layers, which an interface's own atoms can lie on either side of. Interface 1 is the upper cation-terminated (001) face of GaAs under Al₂O₃. Interface 2 is the lower cation-terminated (001) face of GaAs under Al₂O₃. Added atoms follow the last. A change is an atom's binding energy with the defect, less its own in the clean stack. Places in Å count from the defect's centre, with z across the layers. A size check is what a cell of twice the area, relaxed again, would add to a line's initial-state part, going by the potential at that atom in our DFT code's HSE06. The values don't include it.", "mean_lines_of_the_clean_stack": [{"line": "Ga 2p", "layer": "GaAs", "inner_atoms": 40, "of_which_a_hole_counts_in_the_mean": 1, "shift_eV": "the zero", "Ga 2p binding energy from the valence edge of GaAs, less that of gaseous GaCl₃ from the vacuum, eV": {"HSE06": -9.63, "r²SCAN": -9.4, "PBEsol": -9.11}, "standard_deviation_of_their_initial_state_shifts_in_PBEsol_eV": 0.05, "slope_of_the_layer's_initial_state_shifts_along_z_in_PBEsol_eV_per_nm": -0.04, "part of the line that is screening by the other layers, in the continuum model, eV": 0.02}, {"line": "O 1s", "layer": "amorphous Al₂O₃", "inner_atoms": 54, "of_which_a_hole_counts_in_the_mean": 3, "shift_eV": "the zero", "O 1s binding energy from the valence edge of GaAs, eV": {"HSE06": 531.19, "r²SCAN": 531.46, "PBEsol": 531.67}, "standard_deviation_of_their_initial_state_shifts_in_PBEsol_eV": 0.45, "slope_of_the_layer's_initial_state_shifts_along_z_in_PBEsol_eV_per_nm": 0.04, "part of the line that is screening by the other layers, in the continuum model, eV": -0.14}], "the_same_atoms_in_the_clean_stack": [{"atom": "Ga103", "place": "0.8 Å into the GaAs from interface 1", "bonds_angstrom": {"H115": 1.577, "O106": 1.926, "As92": 2.414, "As93": 2.439}, "iao_charge": 0.43, "Ga 2p shift, eV": {"HSE06": -0.1, "r²SCAN": -0.08, "PBEsol": -0.11}, "parts_of_PBEsol's_shift_eV": {"initial_state": -0.5, "final_state": 0.39}}, {"atom": "O106", "place": "0.1 Å into the amorphous Al₂O₃ from interface 1", "bonds_angstrom": {"Al137": 1.858, "Ga104": 1.866, "Ga103": 1.926}, "bond_angles_degrees": [109, 123, 128], "iao_charge": -0.78, "O 1s shift, eV": {"HSE06": -0.96, "r²SCAN": -1.0, "PBEsol": -0.95}, "parts_of_PBEsol's_shift_eV": {"initial_state": 0.24, "final_state": -1.19}}], "with_the_defect": [{"charge": "+1", "net_spin_moment_mu_B": 0, "Fermi levels at which our DFT code's HSE06 has it lowest of the charges that stayed at the defect, in eV over the valence edge of GaAs where that layer comes nearest, in a gap of 1.25 eV": [0.0, 1.13], "place": "1.1 Å into the GaAs from interface 1", "broken_bonds_angstrom": {"O110–Al192": 3.1}, "atoms_with_a_hole": [{"atom": "Ga103", "which": "0.0 Å from the defect's centre", "place": "1.1 Å into the GaAs from interface 1", "bonds_angstrom": {"O106": 1.853, "As92": 2.348, "As93": 2.398}, "bond_angles_degrees": [111, 119, 124], "iao_charge": 0.59, "Ga 2p shift, eV": {"HSE06": 1.02, "r²SCAN": 0.9, "PBEsol": 0.75}, "parts_of_PBEsol's_shift_eV": {"initial_state": 0.49, "final_state": 0.26}, "change_eV": {"HSE06": 1.12, "r²SCAN": 0.98, "PBEsol": 0.86}, "parts_of_PBEsol's_change_eV": {"initial_state": 0.99, "final_state": -0.13}, "size_check_eV": 0.01}, {"atom": "O106", "which": "1.9 Å from the defect's centre", "place": "0.1 Å into the amorphous Al₂O₃ from interface 1", "bonds_angstrom": {"Ga103": 1.853, "Al137": 1.89, "Ga104": 1.9}, "bond_angles_degrees": [116, 120, 123], "iao_charge": -0.77, "O 1s shift, eV": {"HSE06": -0.38, "r²SCAN": -0.45, "PBEsol": -0.47}, "parts_of_PBEsol's_shift_eV": {"initial_state": 0.85, "final_state": -1.32}, "change_eV": {"HSE06": 0.58, "r²SCAN": 0.55, "PBEsol": 0.48}, "parts_of_PBEsol's_change_eV": {"initial_state": 0.61, "final_state": -0.13}, "size_check_eV": 0.01}], "near_atoms_angstrom": {"Ga103": [0.0, 0.0, 0.0], "O106": [0.93, 1.1, 1.17], "As92": [-1.85, 1.13, -0.89], "As93": [1.2, -1.73, -1.15], "Al137": [0.03, 1.53, 2.77], "Ga104": [2.5, 1.99, 0.59], "O112": [-1.45, 2.31, 1.85], "Ga87": [-0.2, 2.52, -2.19], "O211": [-0.89, -0.06, 3.4], "Ga88": [2.73, -0.35, -2.48], "O110": [-2.25, -2.41, 1.88], "Ga84": [-3.02, -0.46, -2.32], "Ga85": [-0.3, -3.2, -2.4], "O179": [1.55, 0.81, 3.62], "As79": [1.23, 1.13, -3.7], "O242": [0.62, -2.31, 3.3], "Ga102": [2.5, -3.24, 0.16]}, "PBEsol's initial-state changes of the near atoms' lines, with no hole, eV": {"Ga103 2p": 0.99, "O106 1s": 0.61, "As92 3d": 0.46, "As93 3d": 0.53, "Al137 2p": 0.39, "Ga104 2p": 0.28, "O112 1s": 0.29, "Ga87 2p": 0.29, "O211 1s": 0.32, "Ga88 2p": 0.28, "O110 1s": -0.58, "Ga84 2p": 0.21, "Ga85 2p": 0.22, "O179 1s": 0.37, "As79 3d": 0.22, "O242 1s": 0.35, "Ga102 2p": 0.27}}, {"charge": "−1", "net_spin_moment_mu_B": 0, "Fermi levels at which our DFT code's HSE06 has it lowest of the charges that stayed at the defect, in eV over the valence edge of GaAs where that layer comes nearest, in a gap of 1.25 eV": [1.13, 1.25], "place": "0.2 Å into the GaAs from interface 1", "new_bonds_angstrom": {"Al147–O211": 2.2, "Al172–O222": 2.09, "O234–Al246": 2.14}, "broken_bonds_angstrom": {"Ga100–O222": 2.97, "O112–Al137": 2.67, "O113–Al201": 2.55, "Al181–O211": 2.81, "Al192–O255": 2.56, "Al201–O251": 2.83}, "atoms_with_a_hole": [{"atom": "Ga103", "which": "0.0 Å from the defect's centre", "place": "0.2 Å into the GaAs from interface 1", "bonds_angstrom": {"O106": 2.257, "As92": 2.584, "As93": 2.645}, "bond_angles_degrees": [88, 90, 100], "iao_charge": 0.14, "Ga 2p shift, eV": {"HSE06": -0.85, "r²SCAN": -0.84, "PBEsol": -0.72}, "parts_of_PBEsol's_shift_eV": {"initial_state": -1.2, "final_state": 0.48}, "change_eV": {"HSE06": -0.75, "r²SCAN": -0.76, "PBEsol": -0.61}, "parts_of_PBEsol's_change_eV": {"initial_state": -0.7, "final_state": 0.09}, "size_check_eV": 0.01}, {"atom": "O106", "which": "2.3 Å from the defect's centre", "place": "0.2 Å into the amorphous Al₂O₃ from interface 1", "bonds_angstrom": {"Al137": 1.776, "Ga104": 1.853, "Ga103": 2.257}, "bond_angles_degrees": [99, 120, 136], "iao_charge": -0.81, "O 1s shift, eV": {"HSE06": -1.91, "r²SCAN": -1.91, "PBEsol": -1.78}, "parts_of_PBEsol's_shift_eV": {"initial_state": -0.47, "final_state": -1.31}, "change_eV": {"HSE06": -0.95, "r²SCAN": -0.92, "PBEsol": -0.83}, "parts_of_PBEsol's_change_eV": {"initial_state": -0.71, "final_state": -0.12}, "size_check_eV": 0.08}], "near_atoms_angstrom": {"Ga103": [0.0, 0.0, 0.0], "O106": [1.26, 1.82, 0.46], "As92": [-1.23, 1.41, -1.79], "As93": [1.49, -1.11, -1.89], "O211": [-0.11, 0.72, 2.9], "Al137": [0.79, 2.08, 2.15], "Al181": [-1.01, -1.9, 2.47], "O242": [0.93, -1.88, 2.55], "O112": [-1.51, 2.83, 1.03], "O110": [-2.66, -1.85, 1.49], "Al147": [1.77, -0.36, 3.24], "Ga100": [-2.69, 2.67, -0.34], "Ga104": [2.86, 2.51, -0.17], "O179": [2.29, 1.29, 2.8], "O114": [3.22, -1.94, 0.89], "Ga102": [2.75, -2.72, -0.7], "Al150": [-1.8, 0.93, 3.44]}, "PBEsol's initial-state changes of the near atoms' lines, with no hole, eV": {"Ga103 2p": -0.7, "O106 1s": -0.71, "As92 3d": -0.28, "As93 3d": -0.43, "O211 1s": -0.51, "Al137 2p": -0.9, "Al181 2p": -0.42, "O242 1s": -0.08, "O112 1s": -0.52, "O110 1s": 0.12, "Al147 2p": -0.02, "Ga100 2p": -0.46, "Ga104 2p": -0.48, "O179 1s": -0.49, "O114 1s": -0.25, "Ga102 2p": -0.29, "Al150 2p": 0.01}}], "agreement_of_the_functionals_on_the_changes": {"margin": 0.1, "all methods": {"on_each_atom's_sign": {"agree": 4, "disagree": 0}, "on_each_pair's_order": {"agree": 6, "disagree": 0}}, "r²SCAN against HSE06": {"on_each_atom's_sign": {"agree": 4, "disagree": 0}, "on_each_pair's_order": {"agree": 6, "disagree": 0}, "mean_difference": -0.0375, "mean_absolute_difference_as_percent_of_the_mean_size": 6.2, "mean_absolute_difference_in_changes_between_atoms_as_percent_of_their_mean_size": 7.0}, "PBEsol against HSE06": {"on_each_atom's_sign": {"agree": 4, "disagree": 0}, "on_each_pair's_order": {"agree": 6, "disagree": 0}, "mean_difference": -0.025, "mean_absolute_difference_as_percent_of_the_mean_size": 18.2, "mean_absolute_difference_in_changes_between_atoms_as_percent_of_their_mean_size": 18.8}}, "median minutes for one hole on 32 CPUs, with each functional starting from the last one's orbitals": {"PBEsol": 5.5, "r²SCAN": 6.6, "HSE06": 40.7}, "run_times": ["single points of the ground state in VASP, in PBEsol, then r²SCAN, then HSE06, 3 runs (256 to 257 atoms): 5,069 to 5,193 s each on 32 vCPUs (AMD EPYC, Intel Xeon).", "single points with a core hole in VASP, in PBEsol, then r²SCAN, then HSE06, 10 runs (256 to 257 atoms): 2,431 to 4,156 s each on 32 vCPUs (AMD EPYC, Intel Xeon)."]}